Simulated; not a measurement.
{"material": "amorphous Sb₂₂Ge₁₉Te₅₉", "family": "selector and phase-change alloys", "design": {"base": "Te", "second": "Sb", "second_percent": 22, "third": "Ge", "third_percent": 19, "fourth": null, "fourth_percent": 0}, "nominal_atomic_percent": {"Ge": 19.0, "Sb": 22.0, "Te": 59.0}, "method": "One cell of this glass, which learned potentials quenched from the melt and DFT then relaxed. One cell's values scatter about the glass's. The melts were cooled under a load, which was chosen to bring six trial glasses near their measured densities. So fast a quench leaves more disorder than a real glass has, and the composition may really crystallise or unmix. VASP then calculated the cells in r²SCAN+rVV10 at one k-point, without spin. A cell counts as relaxed if no force is over 0.15 eV/Å. A learned potential proposes how the ions follow a strain or a field, and directions in which it slides are pinned. That can leave one cell's modulus a fifth too high. The moduli are Voigt's averages, an upper bound. Neighbours are counted within 0.4 Å of the sum of their covalent radii but not across four-membered rings, and their means are over the atoms. The mean bond length averages each kind of bond's median. The formation energy is from the elements' crystals and molecules, whose runs had their own cutoff and k-meshes, with no correction. The electrons' responses are plain r²SCAN's. The spectrum is of independent electrons on a finer mesh, with the empty bands raised by HSE06's shift. Tauc's line is fitted where α is 100,000 to 400,000 per cm. The index is at 1550 nm, from that spectrum alone. The index leaves out the defects' absorption, below the Tauc gap or under 0.25 eV in r²SCAN. A nearly gapless cell's index can be a fifth from the others'.", "check_against_measurements": {"summary": "Against measurements on chalcogenide films and glasses, this method's mean error, and its root-mean-square error in a change, were: density 3% low and 4% (32 cases, and 1 with no value); Young's modulus 14% low and 20% (32 cases); index 7% high and 11% (18 cases); dielectric constant κ 4% high and 24% (8 cases, and 2 with no value); Tauc gap 22% low and 29% (27 cases). Over amorphous materials of all sorts, they were 1% high and 2% for 50 bond lengths, and 1% high and 13% for 53 coordination numbers. Between like materials the Tauc gap did no better than predicting no change. There were too few cases to judge dielectric constant κ. No formation energy or thermal conductivity was compared.", "properties": {"density": {"bar": "met", "least_change_taken_as_resolved": "10%"}, "Young's modulus": {"bar": "missed, with an error in a change of 20%, against a bar of 13% and 44% for predicting no change", "least_change_taken_as_resolved": "22%"}, "refractive index": {"bar": "missed, with an error in a change of 11%, against a bar of 3.5% and 22% for predicting no change", "least_change_taken_as_resolved": "13%"}, "mean bond length": {"bar": "missed, with an error in a change of 2.7% among films, against a bar of 2% and 22% for predicting no change", "least_change_taken_as_resolved": "4%"}, "mean coordination number": {"bar": "missed, with an error in a change of 13% (15% among films), against a bar of 10% and 69% for predicting no change", "least_change_taken_as_resolved": "17%"}}, "failed": {"Tauc gap, between like materials": "an error in a change of 29%, against a bar of 9% and 24% for predicting no change"}}, "atoms_in_the_cell": {"Ge": 19, "Sb": 22, "Te": 59}, "density_g_per_cm3": 5.622, "youngs_modulus_gpa": 21.772, "mean_coordination": 2.7, "mean_bond_length_angstrom": 2.777, "formation_energy_ev_per_atom": 0.022, "bulk_modulus_gpa": 18.031, "shear_modulus_gpa": 8.382, "failures": [], "structure_from_the_learned_potential": {"cubic_cell_side_angstrom": 14.902, "positions_angstrom": {"Ge": [[2.17, 13.563, 12.529], [11.107, 4.773, 10.848], [7.975, 14.337, 9.357], [14.506, 13.787, 10.149], [8.301, 11.928, 6.612], [13.634, 1.791, 6.151], [0.44, 2.572, 10.812], [8.126, 2.435, 11.737], [4.122, 3.677, 5.211], [1.904, 4.476, 7.779], [11.712, 8.826, 2.047], [3.741, 7.292, 5.464], [4.44, 10.845, 13.976], [7.349, 4.59, 4.309], [13.077, 7.46, 9.848], [7.675, 1.815, 0.586], [11.396, 1.09, 10.03], [13.403, 13.3, 2.765], [2.253, 11.302, 5.663]], "Sb": [[4.496, 8.144, 14.141], [14.5, 10.457, 12.137], [11.655, 0.781, 2.798], [10.048, 10.949, 1.932], [7.806, 8.003, 5.965], [11.152, 8.188, 13.229], [9.33, 8.421, 9.755], [13.351, 10.428, 5.219], [2.245, 5.759, 1.896], [7.252, 7.474, 14.857], [12.979, 4.704, 2.983], [3.448, 9.596, 10.35], [7.774, 10.51, 11.188], [9.674, 13.49, 13.227], [14.698, 5.744, 6.653], [5.233, 14.082, 6.78], [1.631, 0.528, 3.899], [1.893, 2.406, 0.044], [3.847, 13.947, 1.105], [13.908, 9.628, 0.751], [6.108, 3.417, 8.875], [5.504, 10.478, 3.112]], "Te": [[0.251, 7.932, 8.392], [6.028, 3.908, 11.746], [9.422, 5.787, 5.323], [8.856, 2.547, 9.199], [11.146, 2.337, 5.078], [13.242, 6.143, 12.11], [0.218, 3.337, 4.281], [13.162, 3.058, 9.444], [3.911, 2.43, 2.745], [3.758, 0.776, 13.49], [9.896, 12.406, 10.571], [11.739, 0.642, 12.836], [4.43, 12.058, 11.602], [5.312, 0.699, 9.265], [9.844, 9.839, 6.93], [6.037, 4.741, 0.538], [14.556, 2.708, 13.243], [12.408, 2.796, 1.018], [1.216, 7.316, 4.726], [12.272, 7.972, 4.442], [0.633, 14.827, 1.328], [6.082, 0.702, 2.54], [12.094, 9.794, 10.503], [14.495, 6.13, 0.98], [3.296, 5.114, 14.184], [10.723, 6.753, 0.857], [7.704, 8.702, 2.514], [7.326, 0.042, 12.524], [2.808, 12.983, 7.699], [7.103, 7.115, 8.553], [5.509, 7.986, 11.406], [3.532, 13.093, 4.031], [6.445, 11.982, 8.45], [12.521, 14.06, 8.562], [4.608, 9.752, 5.913], [8.558, 3.978, 2.046], [1.683, 0.446, 9.983], [2.973, 8.49, 1.895], [11.258, 12.145, 4.275], [6.536, 2.602, 5.785], [3.994, 6.085, 7.747], [14.314, 14.102, 5.294], [10.017, 3.157, 13.334], [12.18, 11.885, 0.147], [2.004, 4.566, 10.384], [9.139, 6.589, 11.985], [0.197, 10.88, 3.037], [11.328, 6.293, 8.349], [5.286, 6.207, 3.586], [13.835, 13.522, 12.652], [7.39, 12.333, 4.205], [6.173, 12.293, 0.433], [2.533, 2.113, 6.834], [9.264, 14.299, 6.882], [2.156, 11.796, 14.862], [1.688, 8.469, 12.213], [9.342, 14.715, 1.483], [0.617, 11.431, 9.678], [8.741, 10.049, 13.829]]}}, "structure_relaxed_by_dft": {"cubic_cell_side_angstrom": 15.07, "positions_angstrom": {"Ge": [[2.211, 13.747, 12.809], [11.384, 4.779, 10.972], [8.145, 14.446, 9.397], [14.754, 13.975, 10.372], [8.14, 12.155, 6.553], [13.625, 1.884, 6.045], [0.693, 2.633, 10.976], [8.353, 2.452, 11.817], [4.2, 3.669, 5.26], [2.04, 4.576, 7.878], [11.816, 8.892, 2.127], [3.781, 7.395, 5.441], [4.437, 10.936, 14.265], [7.385, 4.625, 4.346], [13.252, 7.49, 9.908], [7.683, 1.928, 0.53], [11.683, 1.223, 10.127], [13.534, 13.42, 2.787], [2.308, 11.461, 5.651]], "Sb": [[4.512, 8.196, 14.304], [14.545, 10.532, 12.249], [11.703, 0.716, 2.626], [10.18, 11.076, 1.951], [7.714, 8.006, 6.177], [11.338, 8.248, 13.372], [9.444, 8.474, 9.89], [13.411, 10.502, 5.335], [2.289, 5.788, 1.957], [7.316, 7.593, 15.015], [13.089, 4.731, 2.907], [3.431, 9.785, 10.567], [7.793, 10.526, 11.248], [9.836, 13.592, 13.191], [14.956, 5.808, 6.761], [4.983, 14.581, 7.204], [1.608, 0.461, 3.947], [1.931, 2.434, 0.122], [3.915, 14.101, 1.171], [14.059, 9.694, 0.858], [6.322, 3.499, 8.928], [5.564, 10.581, 3.027]], "Te": [[0.263, 8.032, 8.462], [6.238, 3.92, 11.826], [9.424, 5.905, 5.37], [9.077, 2.586, 9.262], [11.182, 2.31, 4.864], [13.458, 6.205, 12.209], [0.134, 3.383, 4.291], [13.606, 3.106, 9.593], [3.945, 2.407, 2.801], [3.801, 0.839, 13.739], [9.916, 12.511, 10.526], [11.886, 0.64, 12.917], [4.484, 12.169, 11.906], [5.289, 0.939, 9.642], [9.598, 10.001, 7.007], [6.19, 4.842, 0.564], [14.851, 2.723, 13.367], [12.666, 2.767, 0.938], [1.227, 7.348, 4.791], [12.284, 8.071, 4.568], [0.672, 14.925, 1.327], [6.17, 0.747, 2.55], [12.237, 9.83, 10.524], [14.696, 6.196, 1.022], [3.36, 5.105, 14.394], [10.821, 6.857, 0.826], [7.747, 8.817, 2.517], [7.517, 0.064, 12.622], [2.507, 13.248, 7.664], [7.247, 7.054, 8.785], [5.549, 8.15, 11.588], [3.565, 13.321, 4.122], [6.345, 12.345, 8.47], [12.753, 14.25, 8.785], [4.613, 9.894, 5.908], [8.664, 4.002, 2.111], [1.863, 0.378, 10.258], [3.035, 8.529, 2.02], [11.355, 12.224, 4.301], [6.596, 2.549, 5.807], [4.087, 6.196, 7.735], [14.335, 14.356, 5.271], [10.191, 3.118, 13.513], [12.327, 11.855, 0.161], [2.229, 4.652, 10.493], [9.379, 6.62, 12.111], [0.145, 10.918, 3.176], [11.556, 6.161, 8.481], [5.283, 6.224, 3.543], [14.012, 13.632, 12.843], [7.35, 12.547, 4.116], [6.221, 12.408, 0.512], [2.524, 2.186, 6.883], [9.385, 14.378, 6.902], [2.176, 11.942, 0.094], [1.663, 8.633, 12.413], [9.356, 14.889, 1.363], [0.746, 11.596, 9.945], [8.857, 10.196, 13.839]]}}, "run_times": ["melt and quench on a learned NEP in LAMMPS, and an anneal on PET-MAD-S 1.6, 6 runs (100 atoms): 1,496 to 1,924 s each on 4 vCPUs (AMD EPYC).", "r²SCAN+rVV10 relaxation in VASP, 5 runs (100 atoms): 778 to 1,723 s each on 16 vCPUs (AMD EPYC, Intel Xeon).", "r²SCAN response to a field in VASP, 3 runs (100 atoms): 4,494 to 11,606 s each on 16 vCPUs (AMD EPYC, Intel Xeon).", "r²SCAN+rVV10 elastic constants in VASP, 5 runs (100 atoms): 714 to 1,560 s each on 16 vCPUs (AMD EPYC, Intel Xeon).", "HSE06 levels in VASP, 3 runs (100 atoms): 137 to 211 s each on 16 vCPUs (AMD EPYC, Intel Xeon).", "r²SCAN optical spectrum in VASP, 3 runs (100 atoms): 441 to 607 s each on 16 vCPUs (AMD EPYC, Intel Xeon).", "r²SCAN+rVV10 force constants in VASP (100 atoms): 509 s on 16 vCPUs (Intel Xeon)."]}